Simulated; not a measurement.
{"formula": "TiVO4", "space_group": "C2/m", "property": "phonon spectrum", "method": {"name": "harmonic phonons by finite displacements in r²SCAN+U", "program": "The DFT code for the forces and phonopy 4.13 for the interpolation, with our own scripts for the force constants and sums", "known_error": "In our tests of r²SCAN on magnetic insulators, mostly with a U, the highest optical frequency at Γ, without any longitudinal shift, was typically 1% from the measured one and at worst 35% (17 crystals), and the entropy, which lacks the spins' part, up to 22% too low (4)."}, "notes": ["The force constants are from frozen waves at 12 distinct wavevectors, on a superlattice that is at least 12 Å across.", "The LO–TO splitting is from Born charges and ε∞ found by perturbation theory with PBEsol+U, on the crystal as relaxed in PBEsol+U, with a U of 2.4 eV on V, so the longitudinal modes and the highest frequency are less sure than the rest.", "The optical frequencies at Γ are without the shift of the longitudinal modes.", "The sums over the modes are given whether or not the crystal survives to each temperature, and leave out anharmonicity, thermal expansion and the spins' part.", "An instability between the calculated wavevectors could be missed, as could a weak one to a uniform strain.", "The Debye temperature is that of a Debye spectrum with the same mean frequency, and can lie far from the usual one, which rests on the sound waves.", "The dispersion's lines are in the reciprocal axes of the conventional cell, and run from Γ up to the wave that doubles the primitive cell. A point with * is interpolated, which is least sure for the lowest branches, and can make a real mode imaginary. At ζ = 0 the longitudinal modes have their shift for that direction.", "Wavevectors q are in the reciprocal axes of the conventional cell.", "The remaining notes are on the crystal's structure and ground state.", "r²SCAN+U can choose the wrong magnetic order, or give one to a crystal that really has none.", "A U can give moments to a compound with one d electron that really has none, as it does the metal SrVO₃, and VO₂, whose ions really pair."], "caution": "The crystal's structure or ground state is in some doubt; see the notes after the results.", "structure": {"cell": {"a": 12.203, "b": 3.741, "c": 6.45, "beta": 106.91}, "sites": [["Ti", "4i", 0.1006, 0, 0.197], ["V", "4i", 0.1982, 0, 0.7809], ["O", "4i", 0.0576, 0, 0.8724], ["O", "4i", 0.1337, 0, 0.5147], ["O", "4i", 0.2614, 0, 0.1454], ["O", "4i", 0.3593, 0, 0.7856]], "relaxed_in": "r²SCAN+U (U = 1.4 eV on Ti and 1 eV on V)", "starting_structure": "a calculated one from the Alexandria database"}, "values": {"has_imaginary_modes": false, "highest_frequency_cm-1": 1032, "optical_frequencies_at_gamma_cm-1": [133, 136, 158, 191, 194, 218, 223, 240, 253, 268, 287, 290, 302, 304, 321, 348, 403, 407, 436, 451, 455, 472, 474, 497, 507, 513, 539, 597, 653, 702, 706, 887, 888], "highest_longitudinal_frequency_at_gamma_cm-1": 1032, "frequencies_at_zone_boundary_cm-1": {"q = (0, 0, 1/2)": [64, 73, 124, 150, 159, 179, 193, 198, 199, 205, 240, 255, 263, 299, 299, 303, 312, 333, 354, 399, 419, 446, 463, 471, 486, 489, 495, 506, 518, 601, 609, 650, 679, 736, 878, 1029], "q = (1, 0, 0)": [72, 110, 113, 134, 172, 183, 183, 210, 226, 236, 247, 258, 266, 274, 276, 295, 305, 338, 345, 364, 398, 415, 449, 471, 474, 483, 505, 510, 543, 596, 621, 653, 717, 814, 893, 912], "q = (1, 0, 1/2)": [107, 114, 116, 149, 157, 181, 200, 204, 211, 246, 252, 264, 272, 274, 281, 305, 306, 329, 343, 355, 394, 397, 453, 464, 469, 471, 506, 508, 593, 601, 612, 650, 685, 770, 886, 967], "q = (1/2, 1/2, 0)": [123, 131, 137, 155, 169, 192, 208, 229, 238, 247, 296, 299, 315, 315, 339, 350, 363, 370, 379, 407, 417, 422, 440, 450, 458, 487, 495, 517, 604, 652, 658, 709, 753, 773, 874, 884], "q = (1/2, 1/2, 1/2)": [125, 132, 147, 171, 186, 186, 218, 218, 246, 258, 283, 292, 332, 334, 339, 341, 350, 374, 377, 406, 407, 422, 448, 458, 471, 479, 495, 513, 601, 656, 680, 691, 728, 765, 895, 905]}, "dispersion_cm-1": {"(ζ, 0, 0)": {"ζ = 0": [0, 0, 0, 134, 136, 158, 191, 194, 218, 240, 240, 253, 268, 290, 297, 304, 306, 330, 348, 403, 427, 436, 455, 464, 472, 495, 497, 507, 539, 597, 598, 653, 706, 811, 887, 914], "ζ = 1/2*": [39, 61, 112, 133, 146, 163, 177, 208, 221, 239, 249, 250, 271, 282, 292, 298, 306, 314, 359, 392, 408, 428, 441, 473, 479, 488, 502, 510, 537, 596, 613, 653, 711, 812, 889, 914], "ζ = 1": [72, 110, 113, 134, 172, 183, 183, 210, 226, 236, 247, 258, 266, 274, 276, 295, 305, 338, 345, 364, 398, 415, 449, 471, 474, 483, 505, 510, 543, 596, 621, 653, 717, 814, 893, 912]}, "(0, ζ, 0)": {"ζ = 0": [0, 0, 0, 134, 136, 158, 194, 216, 218, 223, 240, 254, 268, 287, 290, 302, 321, 321, 348, 403, 407, 436, 451, 455, 474, 497, 507, 513, 539, 594, 653, 702, 706, 772, 887, 888], "ζ = 1/2*": [126, 129, 150, 154, 163, 193, 212, 229, 231, 238, 292, 303, 307, 331, 340, 347, 365, 374, 378, 408, 420, 426, 431, 452, 458, 486, 487, 522, 605, 651, 658, 709, 753, 773, 874, 883], "ζ = 1": [72, 110, 113, 134, 172, 183, 183, 210, 226, 236, 247, 258, 266, 274, 276, 295, 305, 338, 345, 364, 398, 415, 449, 471, 474, 483, 505, 510, 543, 596, 621, 653, 717, 814, 893, 912]}, "(0, 0, ζ)": {"ζ = 0": [0, 0, 0, 134, 136, 158, 191, 194, 218, 229, 240, 253, 268, 290, 298, 304, 320, 348, 391, 403, 411, 436, 455, 464, 472, 497, 507, 512, 539, 585, 597, 653, 706, 719, 887, 1032], "ζ = 1/4*": [43, 49, 112, 130, 147, 171, 186, 197, 201, 223, 244, 244, 283, 286, 299, 305, 311, 338, 374, 401, 414, 438, 460, 471, 474, 495, 507, 509, 522, 599, 601, 652, 689, 729, 883, 1030], "ζ = 1/2": [64, 73, 124, 150, 159, 179, 193, 198, 199, 205, 240, 255, 263, 299, 299, 303, 312, 333, 354, 399, 419, 446, 463, 471, 486, 489, 495, 506, 518, 601, 609, 650, 679, 736, 878, 1029]}}, "density_of_states": {"bin_width_cm-1": 100, "percent_of_modes": [2, 16, 19, 19, 18, 6, 8, 6, 4, 2, 0]}, "mean_frequency_cm-1": 403, "mean_frequency_by_element_cm-1": {"Ti": 310, "V": 337, "O": 443}, "debye_temperature_of_the_mean_frequency_K": 773, "widest_gap_cm-1": 52, "branch_groups": [{"branches": 34, "range_cm-1": [0, 817], "kinetic_energy_percent": {"O": 66, "Ti": 18, "V": 17}}, {"branches": 2, "range_cm-1": [869, 1032], "kinetic_energy_percent": {"O": 84, "V": 14}}], "zero_point_energy_meV_per_atom": 74.9, "vibrational_free_energy_meV_per_atom": {"50 K": 75, "100 K": 74, "200 K": 67, "298 K": 54, "600 K": -21, "1000 K": -175}, "vibrational_entropy_J_per_K_mol_atoms": {"50 K": 0.5, "100 K": 3.0, "200 K": 9.8, "298 K": 16.2, "600 K": 30.7, "1000 K": 42.7}, "isochoric_heat_capacity_J_per_K_mol_atoms": {"50 K": 1.6, "100 K": 6.1, "200 K": 13.8, "298 K": 18.1, "600 K": 22.7, "1000 K": 24.1}, "isochoric_specific_heat_at_298_K_J_per_g_K": 0.668, "mean_on_site_force_constant_N_per_m": {"Ti": 342, "V": 448, "O": 230}, "rms_displacement_along_one_axis_at_298_K_Å": {"Ti": 0.066, "V": 0.062, "O": 0.084}, "rms_displacement_along_one_axis_at_0_K_Å": {"Ti": 0.039, "V": 0.037, "O": 0.057}, "rms_displacement_by_axis_at_298_K_Å": {"Ti": {"a": 0.063, "b": 0.065, "c": 0.071}, "V": {"a": 0.063, "b": 0.06, "c": 0.061}, "O": {"a": 0.082, "b": 0.088, "c": 0.08}}}, "ground_state": {"method": "r²SCAN+U", "program": "dft", "energy_above_hull_meV_per_atom": 5, "magnetic_order": "ferromagnetic", "kind_of_order_is_decided_in_this_method": false}, "notes_on_the_results": {"notes": ["The zone's boundary is listed only where a wave doubles the cell. The softest mode there has 36% of its kinetic energy on V, 34% on O and 30% on Ti, and moves the atoms mostly along a.", "The forces are those of its calculated ferromagnetic order at 0 K.", "The remaining notes are on the crystal's structure and ground state.", "The magnetic order is undecided, since the lowest states are too close to rank with confidence."]}, "run_times": {"this_property": ["r²SCAN+U single point, 61 runs (spin-polarised): from 8 s (12 atoms, 192 k-points) to 47 s (24 atoms, 96 k-points) on 16 vCPUs, summing to 28 min.", "r²SCAN+U single point, 117 runs (spin-polarised): from 24 s (24 atoms, 96 k-points) to 3.2 min (72 atoms, 32 k-points) on 16 vCPUs (AMD EPYC), summing to 3.4 h.", "PBEsol+U single point, 5 runs (12 atoms, spin-polarised): from 5 s (36 k-points, light settings) to 14 s (288 k-points) on 4 vCPUs (AMD EPYC), summing to 36 s.", "PBEsol+U search for the lowest filling of the orbitals, 2 runs (12 atoms, 16 k-points, spin-polarised, light settings): 2 to 13 s each on 4 vCPUs (AMD EPYC).", "PBEsol+U relaxation (12 atoms, 72 k-points, spin-polarised, 8 steps): 7 s on 16 vCPUs (AMD EPYC).", "PBEsol+U single point with band energies, 3 runs (12 atoms, 288 k-points, spin-polarised): from 7 s (bands at 68 k-points) to 13 s (bands at 144 k-points) on 16 vCPUs (AMD EPYC), summing to 28 s.", "PBEsol+U DFPT permittivity and Born charges with their ground state (12 atoms, 160 k-points, 320-point k-mesh for the field's response in a reduced basis, 768-point k-mesh for the sum of the electric susceptibility, spin-polarised): 3.1 min on 16 vCPUs (AMD EPYC).", "phonopy, phonon spectrum and thermal properties from given force constants (12 atoms): 5 s on 4 vCPUs (AMD EPYC).", "phonopy, phonon density of states from given force constants (12 atoms): 3 s on 4 vCPUs (AMD EPYC).", "phonopy, phonon dispersion from given force constants (12 atoms): 2 s on 4 vCPUs (AMD EPYC).", "Together these used 63 vCPU-hours."]}}